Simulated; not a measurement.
{"formula": "C12H14O6", "space_group": "C222_1", "property": "band gap", "method": {"name": "HSE06, without phonons or spin–orbit coupling, but for the values that name the coupling", "program": "dft", "known_error": "In our tests on crystals of molecules or rare-gas atoms, HSE06's gap was 2 to 4.6 eV narrower than our G₀W₀'s and 3.8 narrower than one measured band gap, though 0.3 above one edge of absorption."}, "notes": ["HSE06's band edges were sought on its k-mesh, at points where the ground state's bands lie at or near their edges, and where its own levels pointed to a narrower gap. So a place that symmetry doesn't fix is usually taken from those bands, and is only rough.", "Coordinates of k are in the reciprocal axes of the conventional cell."], "values": {"band_gap_eV": 5.06, "gap_type": "indirect, but nearly direct", "valence_top_at": "near k = (0.56, 0, 0)", "conduction_bottom_at": "near k = (0.33, 1, 0)", "least_direct_gap_eV": 5.08, "least_direct_gap_at": "near k = (0.36, 1, 0)", "band_gap_with_spin_orbit_eV": 5.06}, "structure": {"cell": {"a": 4.906, "b": 11.39, "c": 19.964}, "sites": [["C", "4b", 0, 0.0177, 0.25], ["C", "4b", 0, 0.2611, 0.25], ["C", "8c", 0.0271, 0.4353, 0.6248], ["C", "8c", 0.0696, 0.3507, 0.9291], ["C", "8c", 0.1784, 0.4635, 0.408], ["C", "8c", 0.1691, 0.0791, 0.2938], ["C", "8c", 0.1762, 0.2016, 0.2926], ["H", "4b", 0, 0.3562, 0.25], ["H", "4b", 0, 0.9226, 0.25], ["H", "8c", 0.033, 0.4066, 0.4337], ["H", "8c", 0.1345, 0.1878, 0.4879], ["H", "8c", 0.1634, 0.3852, 0.6574], ["H", "8c", 0.1682, -0.0043, 0.0574], ["H", "8c", 0.1864, 0.2498, 0.8246], ["H", "8c", 0.2821, 0.4132, 0.3693], ["O", "8c", 0.0851, 0.2736, 0.5511], ["O", "8c", 0.1856, 0.1295, 0.4523], ["O", "8c", 0.1847, 0.4883, 0.837]], "relaxed_in": "r²SCAN+rVV10", "starting_structure": "a measured one from the Crystallography Open Database"}, "ground_state": {"method": "r²SCAN+rVV10", "program": "dft", "energy_above_hull_meV_per_atom": 196, "band_gap_eV": 4.17, "magnetic_order": "none"}, "notes_on_the_results": {"notes": ["At their nearest, the two edges' k-points lie 0.14 Å⁻¹ apart.", "Spin–orbit coupling doesn't change the gap in r²SCAN on this structure, and so is taken not to change HSE06's.", "The remaining notes are on the crystal's structure and ground state.", "Its volume ends 8% smaller than in the measured structure from which it began. The calculation leaves out thermal and zero-point expansion."]}, "run_times": {"this_property": ["HSE06 single point with band energies (64 atoms, 12 k-points, bands at 7 k-points): 1.9 min on 16 vCPUs (Intel Xeon).", "r²SCAN single point, 2 runs (64 atoms): 12 s (24 k-points) and 34 s (96 k-points) on 16 vCPUs (Intel Xeon).", "r²SCAN single point with band energies, 2 runs (64 atoms, 24 k-points): 35 s (bands at 25 k-points) and 40 s (bands at 40 k-points) on 16 vCPUs (Intel Xeon).", "r²SCAN+SOC single point with band energies (64 atoms, 24 k-points, with a search for the band edges over many further k-points): 3.8 min on 16 vCPUs (Intel Xeon).", "Together these used 2.1 vCPU-hours.", "Of these, the runs added for a study of the band edges with spin–orbit coupling (methods run: r²SCAN, r²SCAN+SOC) used 93 vCPU-minutes.", "A calculation may also rest on runs that weren't added for it."]}}